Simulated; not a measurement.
{"material": "amorphous La₀.₈Nb₀.₂O₁.₇ on monolayer WS₂", "family": "amorphous insulators on monolayer channels", "design": {"channel": "WS2", "host": "La", "guest": "Nb", "share": 0.2, "nitrogen": 0}, "what": "band alignment of amorphous La₀.₈Nb₀.₂O₁.₇ and monolayer WS₂, as the mean of 16 stacks", "method": "A stack is periodic, with one perfect trigonal prismatic sheet of 12 formula units between the two faces of a film of the insulator. The film was melted and quenched alone by the learned potential PET-MAD, with every mass set to 25 u, and four hydrogens on each face, which extra anions balance (two H₂O in an oxide). Restraints kept it within 21 Å, the anions apart, and each hydrogen on an anion near its face. That potential, with D3's dispersion, laid the sheet on the film and set the stack's height. Then r²SCAN+rVV10 relaxed its atoms for up to about eight steps at Γ, and r²SCAN at one other k-point lined up the sheet and the film's middle by the potentials at their atoms. The insulator's edges are medians over 6 cells of the glass alone, which PET-MAD quenched and r²SCAN relaxed. They are from PBE0 with 1/ε∞ of exact exchange, in one snapshot of PET-MAD's zero-point and 300 K vibrations. The sheet is cut from the 2H crystal, as r²SCAN+rVV10 relaxes that. Its edges are the free sheet's in HSE06, each moved as spin–orbit coupling moves r²SCAN's. The code is our DFT code, but for the crystal, the spin–orbit shifts and the glass's ε∞, which are VASP's. The optical permittivity is from r²SCAN in VASP.", "check_against_measurements": {"summary": "This method failed its check, against 20 barriers for holes by photoemission on MoS₂ and WS₂ of one or more layers. A change of insulator was 1.31 eV off (root mean square), where 0.5 was allowed and predicting no change gives 1.28. The values were 1.0 eV off, and the worst, one each of TiO₂ and ZnO, 2.5 eV. Three changes of channel on silica were 0.95 eV off, against 0.57. Six conduction edges by internal photoemission were from 0.4 eV too low to 1.4 eV too high. These figures are from before hydrogen was tethered to the anions in the melt. The channel's gap, which the barrier for electrons subtracts, is unchecked, as are the density, the permittivity and the bonds.", "properties": {}}, "caveats": ["The barriers rest on the dipoles of the film's faces, which the potential and the assumed amount of hydrogen set, and the standard errors leave that out. The potential feels no long-range field, and nothing keeps a film unpolarised. So a stack's barriers are for the film's middle, between faces whose own can differ by 2 eV. An insulator that is grown on a sheet may meet it quite differently, and its screening of the sheet's gap isn't included.", "A stack has a gap if r²SCAN gives it over 0.3 eV at its one k-point. The others are averaged in, and the mean is unsound if they are the majority.", "By our own rule, a cell is partly crystallised if its cations' strongest Bragg peak is over half a perfect crystal's. Glassy ones have 0.15 to 0.4 of it, and some lie between.", "The hybrid's gaps of these glasses can miss those of real films by about 2 eV either way. Silica's is 9.9 eV against a measured 8.9 (Afanas'ev and Stesmans, 2000).", "The quick quench leaves defects in some films, such as molecules of water, or silicon with under four anions."], "percent_of_stacks_with_a_gap": 100.0, "channel_gap_ev": 2.09, "values": {"electron_barrier_ev": 3.035, "hole_barrier_ev": 0.305, "insulator_gap_ev": 5.429, "density_g_cm3": 5.652, "optical_permittivity": 4.124}, "standard_errors_of_sampling": {"electron_barrier_ev": 0.103, "hole_barrier_ev": 0.092, "insulator_gap_ev": 0.071, "density_g_cm3": 0.053, "optical_permittivity": 0.041}, "standard_deviation_between_stacks_ev": 0.344, "with_the_glass_edges_from": {"r2scan": {"electron_barrier_ev": 2.367, "hole_barrier_ev": -0.532}, "hse06": {"electron_barrier_ev": 2.735, "hole_barrier_ev": 0.131}, "dielectric_dependent_pbe0_at_rest": {"electron_barrier_ev": 3.079, "hole_barrier_ev": 0.467}}, "partly_crystallised_but_counted_with_the_rest": {"stacks": "0 of 16", "cells_of_the_glass": "2 of 6"}, "estimate_for_four_sheets": {"how": "No such stack was calculated. Four free sheets' edges are placed by the potentials at their outermost sheet's atoms, in the monolayer's line-up. They are from a 6×6 k-mesh, which can widen the gap by about 0.1 eV.", "electron_barrier_ev": 3.07, "hole_barrier_ev": 0.686, "channel_gap_ev": 1.674}, "definitions": "The barrier for holes is the channel's valence edge less the insulator's, and that for electrons is the insulator's conduction edge less the channel's. By our own rule, the glass's valence edge passes over one filled level for every 20 anions, which in oxides usually puts it 0.2 to 0.7 eV under the highest, and with nitrogen can put it further. Its conduction edge passes over up to as many empty levels that are spread over fewer than ten atoms.", "run_times": ["r²SCAN and HSE06 on the channel in our DFT code, 2 runs (3 to 12 atoms): 22 to 28 s each on 16 vCPUs (AMD EPYC, Intel Xeon).", "melt, quench and vibrations of the glass with PET-MAD, 6 runs (92 atoms): 1,123 to 1,785 s each on 4 vCPUs (AMD EPYC, Intel Xeon).", "r²SCAN relaxation of the glass in our DFT code, 6 runs (92 atoms): 192 to 1,268 s each on 16 vCPUs (AMD EPYC, Intel Xeon).", "levels of the glass in our DFT code, once with HSE06 and twice with dielectric-dependent PBE0, 6 runs (92 atoms): 231 to 415 s each on 16 vCPUs (AMD EPYC, Intel Xeon).", "melt and quench of the film with PET-MAD, 16 runs (120 atoms): 794 to 2,094 s each on 4 vCPUs (AMD EPYC, Intel Xeon).", "relaxation of the sheet on the film with PET-MAD and D3, 16 runs (156 atoms): 284 to 570 s each on 4 vCPUs (AMD EPYC, Intel Xeon).", "r²SCAN+rVV10 relaxation of the stack in our DFT code, 16 runs (156 atoms): 83 to 172 s each on 16 vCPUs (AMD EPYC, Intel Xeon)."]}